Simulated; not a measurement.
{"formula": "Mg30FeVO32", "space_group": "P4/mmm", "property": "effective masses", "method": {"name": "r²SCAN+U without spin–orbit coupling or phonons, as the bare bands' conductivity masses, averaged over each edge's carriers at 300 K", "program": "The DFT code and BoltzTraP2 26.3.1"}, "notes": ["A carrier's mass is the harmonic mean over directions.", "The distance to the next band is the least at one k-point, among the states within 0.1 eV of the edge.", "A density-of-states mass is that of one band with both spins which would hold as many carriers.", "The moments are held in their order, which a real crystal may have lost at 300 K. Another order, even of nearly the same energy, can halve or double a heavy mass.", "Values are capped at 50 mₑ. A heavier mass is only rough, and the interpolation's noise can make it far too light.", "The calculated cell is nearly 32 copies of a smaller one. That folds the bands, so the next band can be the same one, brought from another wavevector.", "These masses can depend strongly on the U, and with the same U two codes differed by a quarter in one of our tests. Real carriers in such a crystal may hop as small polarons, which are left out.", "The remaining notes are on the crystal's structure and ground state.", "In our tests on oxides, the gap in r²SCAN with a U missed measured ones by 0.5 eV on average, and was about as often too wide as too narrow.", "r²SCAN+U can choose the wrong magnetic order, or give one to a crystal that really has none."], "caution": "Some of these results are doubtful; see the notes after them.", "structure": {"cell": {"a": 8.437, "c": 8.413}, "sites": [["Mg", "1a", 0, 0, 0], ["Mg", "1c", 0.5, 0.5, 0], ["Mg", "2e", 0, 0.5, 0.5], ["Mg", "2f", 0, 0.5, 0], ["Mg", "4j", 0.25, 0.25, 0], ["Mg", "4k", 0.2493, 0.2493, 0.5], ["Mg", "8s", 0.2513, 0, 0.2501], ["Mg", "8t", 0.2497, 0.5, 0.2498], ["Fe", "1b", 0, 0, 0.5], ["V", "1d", 0.5, 0.5, 0.5], ["O", "2g", 0, 0, 0.2497], ["O", "2h", 0.5, 0.5, 0.2452], ["O", "4i", 0, 0.5, 0.2485], ["O", "4l", 0.2494, 0, 0], ["O", "4m", 0.2562, 0, 0.5], ["O", "4n", 0.2496, 0.5, 0], ["O", "4o", 0.2462, 0.5, 0.5], ["O", "8r", 0.2498, 0.2498, 0.2502]], "relaxed_in": "r²SCAN+U (U = 2.5 eV on Fe and 1 eV on V)", "starting_structure": "a calculated one from the Materials Project"}, "values": {"electron_mass_mₑ": "over 50", "electron_masses_by_direction_mₑ": {"in the ab plane": "over 50", "along c": "over 50"}, "electron_density_of_states_mass_mₑ": 20, "effective_density_of_conduction_states_at_300_K_per_cm3": 2.3e+21, "distance_to_the_next_conduction_band_of_its_spin_eV": 0.0, "distance_to_the_conduction_bottom_of_the_other_spin_eV": 0.13, "hole_mass_mₑ": "over 50", "hole_masses_by_direction_mₑ": {"in the ab plane": "over 50", "along c": "over 50"}, "hole_density_of_states_mass_mₑ": 22, "effective_density_of_valence_states_at_300_K_per_cm3": 2.6e+21, "distance_to_the_next_valence_band_of_its_spin_eV": 0.01, "distance_to_the_valence_top_of_the_other_spin_eV": 1.06}, "ground_state": {"method": "r²SCAN+U", "program": "dft", "energy_above_hull_meV_per_atom": 15, "magnetic_order": "ferromagnetic", "kind_of_order_is_decided_in_this_method": false}, "notes_on_the_results": {"notes": ["Electrons: 470 mₑ in the ab plane and 290 along c, with a harmonic mean of 390. Their density-of-states mass, that of one band with both spins which would hold as many carriers as all their valleys do, is 20.5 mₑ. Two bands of one spin meet at the edge, to within 5 meV. The other spin's edge lies about 0.13 eV higher.", "Holes: 340 mₑ in the ab plane and 400 along c, with a harmonic mean of 360. Their density-of-states mass, that of one band with both spins which would hold as many carriers as all their valleys do, is 22.0 mₑ. At the edge's own wavevector, the next band of its spin lies 0.02 eV lower. Among the states within 0.1 eV of the edge, that vertical distance falls to about 0.01 eV. The other spin's edge lies about 1.06 eV lower.", "The remaining notes are on the crystal's structure and ground state.", "The lowest calculated mixture of competing phases rests on the fitted energy of Fe, with which that metal's compounds are usually off by 0.1 eV for each of its atoms, and seldom by over 0.3. Alloys and other metal-rich compounds of Fe are left out in r²SCAN+U, and one of them might lower the mixture.", "The magnetic order is undecided, since the lowest states are too close to rank with confidence."], "on_the_method": {"known_error": "We have no test on magnets or on bands as narrow as its electrons' and holes', whose masses depend strongly on the functional and the U, and whose real carriers often hop as small polarons."}}, "run_times": {"this_property": ["r²SCAN+U single point with band energies, 8 runs (64 atoms, 150 k-points, spin-polarised): from 48 s (bands at 2 k-points) to 4.0 min (bands at 160 k-points) on 16 vCPUs, summing to 19 min.", "BoltzTraP2, band interpolation and Boltzmann transport (64 atoms, 7 bands, 76 irreducible k-points): 3 s on 4 vCPUs (Intel Xeon).", "Together these used 5.2 vCPU-hours."]}}